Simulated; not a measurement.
{"formula": "HfCo4Ir", "space_group": "F-43m", "property": "electric field gradients and quadrupole couplings", "method": {"name": "r²SCAN", "program": "dft", "known_error": "In our tests on 74 crystals, none a known magnet or with a U, 83 quadrupole couplings lay typically 10% from the measured ones, but small ones can be far off, and in four salts with nearly degenerate d orbitals Fe's Mössbauer splittings were mostly 1.6 to 3 times too large."}, "notes": ["The gradients are for atoms at rest. Vzz is the tensor's principal value of largest size. A coupling is the size of eQVzz/h, for the isotope's tabulated quadrupole moment Q (Stone, IAEA, INDC(NDS)-0833, 2021).", "Spin–orbit coupling is left out, which can move the gradients at and beside Hf and Ir. In our tests it moved some heavy elements' by next to nothing, and Bi's in Bi₂Se₃ by over half.", "The gradients are those of the magnetic state, whose order, uneven filling of the orbitals or slight distortion can give a site a gradient or an asymmetry that the structure's symmetry forbids. Where it makes a site's atoms differ, the largest is given. An NQR line leaves out the hyperfine field of that order, which would split it.", "The remaining notes are on the crystal's structure and ground state.", "r²SCAN puts the magnetic metals Cr, Fe and Co too low in energy beside many of their compounds, so one that has been made can seem unstable, most of all where that element is among its competing phases.", "r²SCAN can give a metal moments that are too large, or that the real one lacks, and can choose the wrong order."], "values": {"sites": {"Hf": {"Vzz_1e21_V_per_m2": 0.0}, "Co": {"Vzz_1e21_V_per_m2": -3.63, "asymmetry": 0.0, "Vzz_axis": "along ⟨111⟩", "isotope": "59Co", "quadrupole_coupling_size_MHz": 36.8, "highest_NQR_line_MHz": 7.89}, "Ir": {"Vzz_1e21_V_per_m2": 0.0}}}, "structure": {"cell": {"a": 6.737}, "sites": [["Hf", "4a", 0, 0, 0], ["Co", "16e", 0.6252, 0.6252, 0.6252], ["Ir", "4c", 0.25, 0.25, 0.25]], "relaxed_in": "r²SCAN", "starting_structure": "a calculated one from the Alexandria database"}, "ground_state": {"method": "r²SCAN", "program": "dft", "energy_above_hull_meV_per_atom": 65, "magnetic_order": "ferromagnetic"}, "notes_on_the_results": {"notes": ["Among the atoms of Co, Vzz lies along 4 different directions.", "By Löwdin's projections, Co's d orbitals hold 7.72 electrons, and dxy + dx²−y² − (dxz + dyz)/2 − dz² is −0.01, with z along the axis of Vzz. These counts move charge from anions to cations, so they compare only between sites with like neighbours, and to about 0.03 electron. A positive imbalance makes Vzz more positive, but uneven p orbitals, which aren't counted, often outweigh it."]}, "run_times": {"this_property": ["r²SCAN single point with electric field gradients, 2 runs (6 atoms, spin-polarised): 85 s (14×14×14 k-mesh) and 1.9 min (17×17×17 k-mesh) on 4 vCPUs (AMD EPYC).", "r²SCAN single point (6 atoms, 11×11×11 k-mesh, spin-polarised): 46 s on 4 vCPUs (AMD EPYC).", "Together these used 16 vCPU-minutes."]}}